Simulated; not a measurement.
{"formula": "CaV3O7", "space_group": "Pnma", "property": "electric field gradients and quadrupole couplings", "method": {"name": "r²SCAN+U (U = 1 eV on V)", "program": "dft", "known_error": "In our tests on 74 crystals, none a known magnet or with a U, 83 quadrupole couplings lay typically 10% from the measured ones, but small ones can be far off, and in four salts with nearly degenerate d orbitals Fe's Mössbauer splittings were mostly 1.6 to 3 times too large."}, "notes": ["The gradients are for atoms at rest. Vzz is the tensor's principal value of largest size. A coupling is the size of eQVzz/h, for the isotope's tabulated quadrupole moment Q (Stone, IAEA, INDC(NDS)-0833, 2021). A site's number counts its element's sites in the structure's order.", "The gradients are those of the magnetic state, whose order, uneven filling of the orbitals or slight distortion can give a site a gradient or an asymmetry that the structure's symmetry forbids. Where it makes a site's atoms differ, the largest is given. An NQR line leaves out the hyperfine field of that order, which would split it.", "The remaining notes are on the crystal's structure and ground state.", "r²SCAN+U can choose the wrong magnetic order, or give one to a crystal that really has none.", "A U can give moments to a compound with one d electron that really has none, as it does the metal SrVO₃, and VO₂, whose ions really pair."], "caution": "Some of these results are doubtful; see the notes after them.", "structure": {"cell": {"a": 10.5, "b": 10.348, "c": 5.275}, "sites": [["Ca", "4c", 0.0819, 0.25, 0.1941], ["V", "4c", 0.2897, 0.25, 0.7034], ["V", "8d", 0.1863, 0.5213, 0.7123], ["O", "4c", 0.4439, 0.25, 0.6878], ["O", "8d", 0.0397, 0.5677, 0.7307], ["O", "8d", 0.2202, 0.1198, 0.4707], ["O", "8d", 0.2263, 0.1201, 0.9463]], "relaxed_in": "r²SCAN+U (U = 1 eV on V)", "starting_structure": "a measured one from the Crystallography Open Database"}, "values": {"sites": {"Ca": {"Vzz_1e21_V_per_m2": -2.41, "asymmetry": 0.95, "isotope": "43Ca", "quadrupole_coupling_size_MHz": 2.38, "highest_NQR_line_MHz": 0.46}, "V1": {"Vzz_1e21_V_per_m2": 7.36, "asymmetry": 0.15, "Vzz_axis": "along a (towards a neighbouring O)", "isotope": "51V", "quadrupole_coupling_size_MHz": 9.25, "highest_NQR_line_MHz": 1.98}, "V2": {"Vzz_1e21_V_per_m2": 7.3, "asymmetry": 0.04, "Vzz_axis": "towards a neighbouring O", "isotope": "51V", "quadrupole_coupling_size_MHz": 9.18, "highest_NQR_line_MHz": 1.97}, "O1": {"Vzz_1e21_V_per_m2": -0.37, "asymmetry": 0.26, "isotope": "17O", "quadrupole_coupling_size_MHz": 0.228, "highest_NQR_line_MHz": 0.067}, "O2": {"Vzz_1e21_V_per_m2": -0.56, "asymmetry": 0.94, "isotope": "17O", "quadrupole_coupling_size_MHz": 0.346, "highest_NQR_line_MHz": 0.093}, "O3": {"Vzz_1e21_V_per_m2": -2.34, "asymmetry": 0.8, "isotope": "17O", "quadrupole_coupling_size_MHz": 1.45, "highest_NQR_line_MHz": 0.396}, "O4": {"Vzz_1e21_V_per_m2": -2.54, "asymmetry": 0.74, "isotope": "17O", "quadrupole_coupling_size_MHz": 1.57, "highest_NQR_line_MHz": 0.434}}}, "ground_state": {"method": "r²SCAN+U", "program": "dft", "energy_above_hull_meV_per_atom": 0, "magnetic_order": "antiferromagnetic", "kind_of_order_is_decided_in_this_method": false}, "notes_on_the_results": {"notes": ["By Löwdin's projections, V1's d orbitals hold 3.27 electrons, and dxy + dx²−y² − (dxz + dyz)/2 − dz² is +0.36, with z along the axis of Vzz; V2's d orbitals hold 3.28 electrons, and dxy + dx²−y² − (dxz + dyz)/2 − dz² is +0.34, with z along the axis of Vzz. These counts move charge from anions to cations, so they compare only between sites with like neighbours, and to about 0.03 electron. A positive imbalance makes Vzz more positive, but uneven p orbitals, which aren't counted, often outweigh it.", "Where the asymmetry is near 1, Vzz's sign and axis say little.", "The remaining notes are on the crystal's structure and ground state.", "The magnetic order is undecided, since the lowest states are too close to rank with confidence.", "The electrons with a U may settle in several states, and this is the lowest that a search found in this cell."]}, "run_times": {"this_property": ["r²SCAN+U single point with electric field gradients (44 atoms, 72 k-points, spin-polarised): 69 s on 16 vCPUs (AMD EPYC).", "r²SCAN+U single point (44 atoms, 72 k-points, spin-polarised): 88 s on 16 vCPUs (AMD EPYC).", "Together these used 42 vCPU-minutes."]}}